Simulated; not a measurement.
{"formula": "ZrMo2", "space_group": "Fd-3m", "property": "the elastic constants, and the bulk, shear and Young's moduli", "method": {"name": "small strains, starting from the crystal as relaxed in revPBE", "program": "our DFT code", "run_in": "revPBE", "as_run": ["Our DFT code strained the relaxed crystal, in revPBE."], "in_general": "The cell is strained slightly along each independent direction, its atoms are relaxed, and the elastic constants are read from the stresses, in the ground state's own method and magnetic order. The moduli are Hill's means for a dense polycrystal at 0 K. They say how a perfect crystal gives at first, and nothing of when it yields or breaks. Our DFT code, VASP or ABINIT gives the forces and stresses, and our own scripts fit the constants to them. Outside our DFT code they also relax the atoms, and they correct VASP's stress for its cutoff."}, "notes": ["Our DFT code strained the relaxed crystal, in revPBE."], "values": {"bulk_modulus_in_GPa": 183, "shear_modulus_in_GPa": 57, "Young's_modulus_in_GPa": 156}, "structure": {"origin_choice": 2, "cell": {"a": 7.641}, "sites": [["Zr", "8a", 0.125, 0.125, 0.125], ["Mo", "16d", 0.5, 0.5, 0.5]], "relaxed_in": "revPBE", "starting_structure": "a measured one from the Crystallography Open Database"}, "notes_on_the_results": {"notes": ["Elastic constants in GPa (atoms relaxed under strains of about 2%): C₁₁ = 249, C₁₂ = 150, C₄₄ = 63.3.", "A polycrystal, by Hill's mean: bulk modulus 183 GPa, shear modulus 57.4 GPa, Young's modulus 156 GPa, Poisson's ratio 0.36."]}, "run_times": {"this_calculation": ["Our DFT code, revPBE relaxation in a fixed cell for the elastic constants, 2 runs (6 atoms, 13×13×13 k-mesh, 3 steps): 10 to 11 s each on 16 vCPUs (AMD EPYC)."]}}